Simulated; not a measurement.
{"formula": "CrPaTiO6", "space_group": "P-31c", "property": "refractive index and optical absorption", "method": {"name": "r²SCAN+U by independent particles, moved to HSE06's gap, without excitons, local fields, phonons or spin–orbit coupling", "program": "dft", "known_error": "We have no test on magnets, and in our tests on 54 other crystals with direct gaps over 1.2 eV, it missed the refractive index measured below the gap by 3% on average."}, "notes": ["In a magnet one shift for all transitions is crude, and those within an ion's own shell, which colour many such crystals, are missing. If p, d or f levels of Pa form a band edge, spin–orbit coupling mixes them, which can brighten a weak or forbidden transition, though not one that parity forbids. r²SCAN+U misplaces the f levels of Pa, so the transitions from or to them are unreliable.", "The onsets share the error of HSE06's gap. In our tests on 44 magnetic insulators of 3d metals, HSE06 missed the measured gap, mostly an edge of absorption, by 0.7 eV on average, and was usually too wide.", "The remaining notes are on the crystal's structure and ground state.", "Few compounds of Pa have been made, so a missing competing phase is likelier than usual.", "In our tests on oxides, the gap in r²SCAN with a U missed measured ones by 0.5 eV on average, and was about as often too wide as too narrow.", "r²SCAN+U can choose the wrong magnetic order, or give one to a crystal that really has none."], "caution": "The crystal's structure or ground state is in some doubt; see the notes after the results.", "structure": {"cell": {"a": 5.339, "c": 8.437}, "sites": [["Cr", "2b", 0, 0, 0], ["Pa", "2c", "1/3", "2/3", 0.25], ["Ti", "2d", "2/3", "1/3", 0.25], ["O", "12i", 0.03, 0.3437, 0.6266]], "relaxed_in": "r²SCAN+U (U = 1 eV on Cr and 1.4 eV on Ti)", "starting_structure": "a calculated one from the Alexandria database"}, "values": {"refractive_index_at_long_wavelengths": 2.29, "electronic_permittivity": 5.23, "refractive_index_at_589_nm": 2.37, "refractive_index_at_589_nm_by_polarisation": {"across c": 2.44, "along c": 2.22}, "birefringence_at_long_wavelengths": 0.203, "birefringence_at_589_nm": 0.219, "abbe_number": 20, "onset_of_direct_absorption_at_1_per_μm_eV": 3.51, "onset_above_band_gap_eV": 0.36, "onset_of_direct_absorption_at_10_per_μm_eV": 4.25, "direct_absorption_at_589_nm_per_μm": 0, "efficiency_of_an_ideal_solar_cell_0.5_μm_thick_by_direct_absorption_percent": 1.2}, "ground_state": {"method": "r²SCAN+U", "program": "dft", "energy_above_hull_meV_per_atom": 219, "magnetic_order": "ferromagnetic", "kind_of_order_is_decided_in_this_method": false}, "notes_on_the_results": {"notes": ["Every transition is moved up by 1.24 eV, which makes the least direct gap 3.31 eV, as in HSE06. The band gap in HSE06 is 3.15 eV, and without phonons nothing is absorbed between the two.", "The transition across r²SCAN+U's least direct gap, at M, is forbidden or nearly so: its Kane energy 2|p|²/m is under 0.01 eV. The first transition at that point whose mean Kane energy is 1 eV or more lies 2.27 eV higher.", "Up to 10 eV, the mean ε₂, smoothed by 0.1 eV, has peaks of 6.4 at 5.5 eV and 5.6 at 8.1 eV.", "Sunlight (AM1.5G) offers 1.2 mA/cm² above the band gap of 3.15 eV, of which a film 500 nm thick on a mirror, with no reflection at its front, absorbs 0.5 by direct transitions. With only the radiative loss of a perfect absorber with that gap, a film's efficiency would be 1.2%.", "The remaining notes are on the crystal's structure and ground state.", "The magnetic order is undecided, since the lowest states are too close to rank with confidence.", "The gap depends on the order: in r²SCAN+U and on the same k-points, another state, with opposed spins and no net moment, has a gap that is 0.18 eV wider."]}, "run_times": {"this_property": ["HSE06 single point with band energies (18 atoms, 48 k-points, bands at 3 k-points, spin-polarised): 3.5 min on 16 vCPUs (Intel Xeon).", "r²SCAN+U single point with independent-particle optics, 2 runs (18 atoms, 192 k-points, spin-polarised): 31 s (1 k-point for the optics, 69 empty bands) and 12 min (93 empty bands, k·p interpolation between the k-points) on 16 vCPUs (Intel Xeon).", "Together these used 4.3 vCPU-hours."]}}